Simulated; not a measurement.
{"formula": "FeSeS", "space_group": "P2_1/c", "property": "phonon spectrum", "method": {"name": "harmonic phonons by finite displacements in r²SCAN", "program": "The DFT code for the forces and phonopy 4.13 for the interpolation, with our own scripts for the force constants and sums", "known_error": "In our tests of r²SCAN on insulators without moments, the highest optical frequency at Γ, without any longitudinal shift, was typically 1.3% from the measured one (91 crystals) and the entropy at 298 K 1.2% (62), with nine in ten within about 6 and 4%, but one soft polar mode was 30% too low."}, "notes": ["The force constants are from frozen waves at 8 distinct wavevectors, on a superlattice that is at least 11 Å across.", "The LO–TO splitting is from Born charges and ε∞ found by perturbation theory with r²SCAN.", "The optical frequencies at Γ are without the shift of the longitudinal modes.", "The sums over the modes are given whether or not the crystal survives to each temperature, and leave out anharmonicity and thermal expansion.", "An instability between the calculated wavevectors could be missed, as could a weak one to a uniform strain.", "The Debye temperature is that of a Debye spectrum with the same mean frequency, and can lie far from the usual one, which rests on the sound waves.", "The dispersion's lines are in the reciprocal axes of the conventional cell, and run from Γ up to the wave that doubles the primitive cell. A point with * is interpolated, which is least sure for the lowest branches, and can make a real mode imaginary. At ζ = 0 the longitudinal modes have their shift for that direction.", "Wavevectors q are in the reciprocal axes of the conventional cell."], "values": {"has_imaginary_modes": false, "highest_frequency_cm-1": 417, "optical_frequencies_at_gamma_cm-1": [154, 157, 173, 183, 189, 195, 213, 217, 230, 250, 251, 257, 262, 267, 276, 276, 279, 284, 291, 291, 299, 311, 325, 346, 348, 352, 358, 358, 364, 372, 377, 396, 396], "highest_longitudinal_frequency_at_gamma_cm-1": 417, "frequencies_at_zone_boundary_cm-1": {"q = (1/2, 0, 0)": [108, 113, 113, 123, 177, 177, 188, 194, 199, 204, 215, 225, 226, 239, 249, 251, 260, 263, 281, 284, 290, 290, 307, 315, 317, 326, 332, 350, 350, 363, 365, 369, 369, 381, 390, 415], "q = (0, 1/2, 0)": [109, 109, 122, 122, 178, 178, 185, 185, 194, 194, 223, 223, 232, 232, 250, 250, 272, 272, 286, 286, 300, 300, 305, 305, 323, 323, 337, 337, 353, 353, 365, 365, 384, 384, 407, 407], "q = (0, 0, 1/2)": [110, 110, 117, 117, 176, 176, 190, 190, 201, 201, 223, 223, 234, 234, 250, 250, 268, 268, 282, 282, 292, 292, 304, 304, 321, 321, 334, 334, 357, 357, 370, 370, 381, 381, 399, 399], "q = (1/2, 0, 1/2)": [134, 134, 142, 142, 173, 173, 183, 183, 200, 200, 206, 206, 237, 237, 247, 247, 268, 268, 284, 284, 293, 293, 309, 309, 317, 317, 341, 341, 358, 358, 374, 374, 389, 389, 391, 391], "q = (1/2, 1/2, 1/2)": [140, 140, 168, 168, 176, 176, 179, 179, 192, 192, 225, 225, 236, 236, 247, 247, 257, 257, 277, 277, 283, 283, 310, 310, 340, 340, 349, 349, 351, 351, 377, 377, 381, 381, 398, 398], "q = (1/2, 1/2, 0)": [143, 143, 158, 158, 179, 179, 181, 181, 203, 203, 206, 206, 235, 235, 239, 239, 252, 252, 285, 285, 297, 297, 309, 309, 333, 333, 340, 340, 353, 353, 368, 368, 387, 387, 400, 400], "q = (0, 1/2, 1/2)": [146, 146, 162, 162, 166, 166, 180, 180, 202, 202, 205, 205, 238, 238, 251, 251, 272, 272, 272, 272, 286, 286, 305, 305, 339, 339, 347, 347, 348, 348, 360, 360, 384, 384, 405, 405]}, "dispersion_cm-1": {"(ζ, 0, 0)": {"ζ = 0": [0, 0, 0, 154, 157, 173, 183, 189, 195, 213, 217, 231, 251, 251, 257, 262, 267, 276, 279, 280, 283, 291, 294, 299, 311, 325, 346, 348, 354, 358, 360, 364, 372, 377, 396, 415], "ζ = 1/4*": [59, 62, 102, 144, 158, 180, 182, 187, 196, 211, 214, 228, 241, 253, 254, 257, 258, 268, 282, 283, 283, 289, 303, 308, 315, 325, 339, 346, 352, 359, 365, 367, 372, 378, 394, 414], "ζ = 1/2": [108, 113, 113, 123, 177, 177, 188, 194, 199, 204, 215, 225, 226, 239, 249, 251, 260, 263, 281, 284, 290, 290, 307, 315, 317, 326, 332, 350, 350, 363, 365, 369, 369, 381, 390, 415]}, "(0, ζ, 0)": {"ζ = 0": [0, 0, 0, 154, 157, 173, 183, 189, 195, 213, 217, 230, 250, 251, 257, 262, 271, 276, 276, 283, 283, 291, 291, 299, 311, 327, 346, 348, 352, 358, 358, 364, 372, 396, 396, 417], "ζ = 1/4*": [56, 68, 108, 151, 157, 164, 182, 190, 195, 211, 211, 230, 241, 242, 254, 263, 270, 273, 280, 284, 291, 294, 300, 302, 317, 333, 338, 345, 346, 353, 362, 366, 381, 388, 404, 413], "ζ = 1/2": [109, 109, 122, 122, 178, 178, 185, 185, 194, 194, 223, 223, 232, 232, 250, 250, 272, 272, 286, 286, 300, 300, 305, 305, 323, 323, 337, 337, 353, 353, 365, 365, 384, 384, 407, 407]}, "(0, 0, ζ)": {"ζ = 0": [0, 0, 0, 154, 157, 173, 183, 189, 195, 213, 217, 231, 251, 254, 257, 262, 267, 276, 276, 279, 283, 291, 292, 299, 311, 325, 346, 348, 356, 358, 364, 370, 372, 377, 396, 406], "ζ = 1/4*": [60, 62, 103, 145, 155, 181, 185, 187, 200, 204, 216, 230, 243, 245, 257, 259, 265, 272, 274, 283, 286, 295, 297, 303, 318, 323, 338, 344, 355, 359, 366, 371, 372, 385, 393, 404], "ζ = 1/2": [110, 110, 117, 117, 176, 176, 190, 190, 201, 201, 223, 223, 234, 234, 250, 250, 268, 268, 282, 282, 292, 292, 304, 304, 321, 321, 334, 334, 357, 357, 370, 370, 381, 381, 399, 399]}}, "density_of_states": {"bin_width_cm-1": 25, "percent_of_modes": [0, 0, 0, 1, 2, 5, 7, 10, 7, 9, 8, 11, 7, 10, 10, 8, 3]}, "mean_frequency_cm-1": 268, "mean_frequency_by_element_cm-1": {"Fe": 274, "Se": 205, "S": 326}, "debye_temperature_of_the_mean_frequency_K": 515, "widest_gap_cm-1": 0, "zero_point_energy_meV_per_atom": 49.9, "vibrational_free_energy_meV_per_atom": {"50 K": 50, "100 K": 49, "200 K": 39, "298 K": 21, "600 K": -74, "1000 K": -259}, "vibrational_entropy_J_per_K_mol_atoms": {"50 K": 0.6, "100 K": 4.1, "200 K": 13.7, "298 K": 21.7, "600 K": 37.9, "1000 K": 50.3}, "isochoric_heat_capacity_J_per_K_mol_atoms": {"50 K": 2.0, "100 K": 9.1, "200 K": 18.3, "298 K": 21.5, "600 K": 24.0, "1000 K": 24.6}, "isochoric_specific_heat_at_298_K_J_per_g_K": 0.387, "mean_on_site_force_constant_N_per_m": {"Fe": 264, "Se": 212, "S": 210}, "rms_displacement_along_one_axis_at_298_K_Å": {"Fe": 0.053, "Se": 0.056, "S": 0.059}, "rms_displacement_along_one_axis_at_0_K_Å": {"Fe": 0.035, "Se": 0.034, "S": 0.042}, "rms_displacement_by_axis_at_298_K_Å": {"Fe": {"a": 0.054, "b": 0.052, "c": 0.054}, "Se": {"a": 0.057, "b": 0.055, "c": 0.057}, "S": {"a": 0.06, "b": 0.057, "c": 0.06}}}, "structure": {"cell": {"a": 5.785, "b": 5.581, "c": 5.777, "beta": 105.93}, "sites": [["Fe", "4e", 0.2378, 0.0094, 0.2445], ["Se", "4e", 0.3505, 0.627, 0.148], ["S", "4e", 0.1416, 0.1267, 0.856]], "relaxed_in": "r²SCAN", "starting_structure": "a calculated one from the Alexandria database"}, "ground_state": {"method": "r²SCAN", "program": "dft", "energy_above_hull_meV_per_atom": 27, "magnetic_order": "none"}, "notes_on_the_results": {"notes": ["The zone's boundary is listed only where a wave doubles the cell. The softest mode there has 69% of its kinetic energy on Se and 22% on Fe, and moves the atoms mostly along c. Se moves furthest.", "The spectrum has no gap wider than 6 cm⁻¹.", "The remaining notes are on the crystal's structure and ground state.", "At its size, the gap in r²SCAN is typically 20 to 40% too narrow, by our tests, and can be under half the real one."]}, "run_times": {"this_property": ["r²SCAN single point (12 atoms, 192 k-points): 45 s on 4 vCPUs (Intel Xeon).", "r²SCAN single point, 81 runs: from 11 s (12 atoms, 192 k-points) to 1.9 min (24 atoms, 96 k-points) on 16 vCPUs, summing to 74 min.", "r²SCAN DFPT permittivity and Born charges with their ground state (12 atoms, 150 k-points, further k-points of its own for the field's response): 55 s on 16 vCPUs (Intel Xeon).", "phonopy, phonon spectrum and thermal properties from given force constants (12 atoms): 4 s on 4 vCPUs (AMD EPYC).", "phonopy, phonon density of states from given force constants (12 atoms): 2 s on 4 vCPUs (AMD EPYC).", "phonopy, phonon dispersion from given force constants (12 atoms): 2 s on 4 vCPUs (AMD EPYC).", "Together these used 20 vCPU-hours."]}}